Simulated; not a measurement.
{"film": "amorphous In–Ga oxide (In:Ga = 2:1)", "defect": "one H in an oxygen vacancy", "series": "Single H atoms in oxygen vacancies in amorphous In–Ga oxide (In:Ga = 2:1), from site to site", "method": "Plane-wave PAW DFT in our DFT code, at the one k-point (¼, ¼, ¼) and at the film's own fixed lattice. r²SCAN found the structures, with the middle of a smooth cutoff at 330 eV in the searches and then at 540 eV. HSE06, DD-PBE0 and HISS are single points at those structures, at 510 eV. DD-PBE0 has 1/ε∞ = 0.259 of exact exchange, by the film's calculated ε∞, and HISS is a double range-separated hybrid. An even number of electrons was relaxed without spin, and then tested for a lower magnetic state in r²SCAN, but in the hybrids only at saddles with a narrow gap. \"HSE06, relaxed\" is no single point, but has each structure converged again in HSE06. At each charge DFT relaxed starting structures about the site, and for a full shell that stayed there a learned potential proposed more. The lowest form at the site was taken, which needn't be the lowest in the cell. Where hops were searched, it then settled, step by step, into any lower minimum that it reaches with its electrons kept, either over less than 0.2 eV or, if that minimum is no hop away, by a way no higher than its lowest hop. Values are for the settled form unless they say otherwise. Only forms with the H on metal were searched, and a hydroxyl beside trapped electrons may lie lower. Further electrons count as the defect's if a metal within 4.2 Å of the H has a good share of them, so their trap may be a new bond beside it. Some starts at −1 moved metals or an O by 1 to 3 Å to make room for one, and how fast such a form arises is unknown. The learned potential followed up only the first round of those starts, and only where that gave a new or lower form. A formation energy has the Fermi level at the conduction edge, counts O from ½O₂ and H from ½H₂ at rest, and has Kumagai and Oba's correction for a charge's images. A level (q/q′) is the Fermi level at which those charges tie. Levels are counted from the same method's conduction edge in the perfect cell, with its atoms at rest, so a negative one is in the gap and a positive one in the band. That edge is at Γ, from a 2×2×2 mesh. Electrons that spread over more than a quarter of the atoms are the band's, and give no value. Atoms' shares and charges, lengths and harmonic wavenumbers are r²SCAN's. A free energy adds the ideal gas and three modes for each atom that comes or goes, and no other change in the film's vibrations or edges. To see whether the glass itself had relaxed, each full shell's form was undone, with any missing O put back in the best of up to 25 holes. A form one hop away wasn't, and may include such a gain. It's the end of one of the lowest few hops, and others may end lower. In, Ga and Zn count as bonded to O within 2.65, 2.35 and 2.5 Å, and to H within 2.45, 2.2 and 2.25. A bond to O is broken or made if it passes that by 0.15 Å on both sides. Coordinates are in Å from the O, the vacant site, the H or the middle of two H.", "film's_making": "The film is modelled by 8 cubic, periodic and stoichiometric cells of 180 atoms, with no surface and no hydrogen of their own. A learned potential cooled each from a melt, at 10 K/ps from 1,900 to 700 K, at no pressure. r²SCAN relaxed the cells to zero pressure, though a cube keeps a shear stress of about 1 GPa, and aged them: it put a vacancy (neutral, and +2) or a proton at each O, or a hydride beside each metal atom, relaxed, undid that and relaxed again, and kept any form that was over 0.04 eV lower with no O–O or metal–metal bond. A wider search can still find lower ones. A sputtered or ALD film isn't made so, and its structure may differ.", "known_errors": "At 34 sites r²SCAN's search was repeated with twice the effort and another seed. Of their 60 forms, 49 kept their energy within 0.05 eV. Seven came out lower, by up to 0.4 eV (about 30% of r²SCAN's gap), and four higher, by up to 0.75. Forms in five compositions were relaxed again in cells eight times as large, in r²SCAN at the lower cutoff and with no new search. Some bare vacancies then gave their electrons to the band, and fell by 0.4 to 1.5 eV (30% of r²SCAN's gap or more), so the small cell can hold forms that a film wouldn't. They were all three neutral ones whose filled level lay within 0.3 eV of the conduction edge, three of 13 from there to 0.7, and seven of nine at +1 within 0.6, but none of 13 deeper forms. With electrons kept at the defect, 39 levels moved by 0.05 eV (root mean square; 4% of that gap), and 81 formation energies by 0.06, but 20 others, in which more than five atoms move over 0.5 Å, by 0.18 (15%). At the same structures, 16 r²SCAN levels differed in VASP by 0.04 eV, and 40 formation energies by 0.07 (root mean squares; 3 and 5% of the gap). From each method's conduction edge, 29 levels lay on average 0.57 eV higher in r²SCAN than in the RPA with G₀W₀'s edge, and 0.40 higher in HSE06 (19 and 14% of G₀W₀'s gap). DD-PBE0's and HISS's differed from the RPA's by 2 and 5% of it (root mean squares), though their gaps are 17% wider. Those tests were made before starts that rearrange the film were added at −1. With about twice the starts, that form's energy then stayed within 0.05 eV at 11 of 16 sites, fell at two, by up to 0.7 eV (about half of r²SCAN's gap), and rose at three, by up to 0.5. In cells eight times as large, 20 forms with two electrons trapped beside one H were relaxed again too. Five of the nine whose filled level lay over r²SCAN's conduction edge or within 0.3 eV of it gave them to the band, but none of 11 deeper ones. With their electrons kept, their levels moved by 0.05 eV (root mean square; 3% of r²SCAN's gap). ", "lab_check": "We found no measured thermodynamic level or formation energy of this defect in an amorphous film, so those and their trends with composition are unchecked. In crystalline ZnO, r²SCAN makes H on an O site a shallow donor, as is observed. Five of hydrogen's harmonic wavenumbers in crystalline ZnO and In₂O₃ were 5.3% from measured ones in r²SCAN (root mean square, with the stretches' anharmonicity taken out), which just misses our bar of 5%. This defect's two were 8% low and 5% high. HSE06's gap of amorphous InGaZnO₄ is 21% under measured ones, and DD-PBE0's and HISS's are 8 to 9% over.", "cell": {"atoms": "In48 Ga24 O108", "side_Å": 13.15, "film's_density_g/cm³": 6.44}, "site": "cell 2, site 101 (In2Ga), an O that was chosen at random, apart from its cell's others", "that_O_in_the_perfect_film": {"its_metals_(and_how_many_O_each_has)": "Ga at 1.83 Å (4 O), In at 2.03 Å (5 O), In at 2.11 Å (6 O)", "Bader_charge_e": -1.29, "electron's_potential_energy_over_the_mean_at_O_eV": 0.32, "atoms_within_3.5_Å_xyz": "O 0.00 0.00 0.00; Ga -1.37 0.10 -1.21; In 1.31 -1.54 -0.14; In -1.08 1.09 1.45; O -2.10 1.65 -0.38; O 0.35 -2.04 -2.01; O -2.56 -0.44 1.28; O -0.79 0.89 -2.76; O 2.72 -0.89 1.27; O 0.24 2.82 1.52; O 2.29 0.23 -2.26; O -2.43 -1.29 -1.73; O 2.69 1.84 0.30; Ga 2.33 1.92 -1.51; O -0.24 0.65 3.30; O 0.52 -3.41 0.57"}, "cell's_gap_eV": {"r²SCAN": 1.54, "HSE06": 2.53, "DD-PBE0": 3.31, "HISS": 3.49, "HSE06, relaxed": 2.58}, "calculated_static_permittivity_in_the_correction": 14.8, "charges": [{"charge": "+1", "starting_structures": "28", "hydrogen_is": "H on metal", "hydrogen": [{"nearest_O_Å": 2.639, "its_metals": "In at 1.83 Å (4 O), In at 1.98 Å (5 O)", "Bader_charge_e": -0.47}], "from_the_chosen_site_Å": 0.58, "film's_change": {"furthest_move": "O by 0.83 Å", "move_over_0.5_Å": "1 O", "bonds_broken": "1 In–O and 1 Ga–O", "bonds_made": "1 In–O and 1 Ga–O"}, "atoms_within_3.5_Å_xyz": "H 0.00 0.00 0.00; In 1.03 -1.39 -0.61; In -1.23 1.16 1.03; Ga -1.57 0.09 -1.88; O -0.30 -1.27 -2.29; O -1.95 1.60 -0.88; O 2.54 -0.84 0.72; O -2.69 -0.34 0.78; O -0.37 0.91 2.87; O 0.05 2.97 0.96; O 2.45 1.94 -0.25; O 0.25 -3.25 0.06; O 2.04 0.32 -2.73", "H's_wavenumbers_cm⁻¹": [1656, 673, 506], "formation_energy_eV": {"r²SCAN": 3.01, "HSE06": 2.97, "DD-PBE0": 3.32, "HISS": 3.57, "HSE06, relaxed": 2.95}, "of_which_the_images'_correction_in_r²SCAN_eV": 0.09, "a_lower_form_one_hop_away": {"hop": "from H on metal to a hydroxyl", "barrier_in_r²SCAN_eV": 1.27, "formation_energy_eV": {"r²SCAN": 2.78, "HSE06": 2.69, "DD-PBE0": 3.05, "HISS": 3.42, "HSE06, relaxed": 2.73}}, "to_add_for_a_free_energy_eV": {"for its H, against 0.05 bar of H₂": {"100 °C": 0.29}, "note": "Those two gases can't be in equilibrium together. In H₂, water sets a far lower potential for O, which wasn't calculated."}}, {"charge": "0", "starting_structures": "5, of which 5 gave electrons to the conduction band", "no_form": "r²SCAN found none here, and the hybrids weren't tried."}, {"charge": "−1", "starting_structures": "66, of which 48 gave electrons to the conduction band and 1 went to another place or bonding", "hydrogen_is": "H on metal", "hydrogen": [{"nearest_O_Å": 2.466, "its_metals": "In at 1.86 Å (6 O), In at 2.11 Å (3 O)", "Bader_charge_e": -0.48}], "trapped_electrons": {"of_the_highest_filled_level": "In with 3 O has 21% (and gains 0.77 e), In with 4 O has 15% (and gains 0.48 e)", "closest_of_those_metals": "In–In at 2.82 Å, against 3.89 in the perfect film"}, "from_the_chosen_site_Å": 2.55, "film's_change": {"furthest_move": "O by 1.67 Å", "move_over_0.5_Å": "3 O, 2 In and 1 Ga", "bonds_broken": "6 In–O and 1 Ga–O", "bonds_made": "3 In–O and 1 Ga–O"}, "atoms_within_3.5_Å_xyz": "H 0.00 0.00 0.00; In 0.15 0.72 -1.71; In 1.32 -1.39 0.89; O 2.01 0.64 1.28; Ga -0.59 -2.14 -1.15; O -0.87 -2.36 0.72; O 0.77 -1.38 -2.16; O -1.83 -0.98 -1.79; In 1.05 2.48 0.98; O 0.48 2.72 -0.96; O -1.33 -0.11 2.76; O -1.97 1.80 -1.73; Ga -2.07 1.37 2.07; O -3.16 0.45 0.76; O -1.02 2.78 1.51; O 2.34 0.87 -2.26", "H's_wavenumbers_cm⁻¹": [1347, 830, 754], "trapped_electrons'_Kohn–Sham_level_eV": {"r²SCAN": -0.51, "HSE06": -1.13, "DD-PBE0": -1.86, "HISS": -1.73, "HSE06, relaxed": -1.17}, "formation_energy_eV": {"r²SCAN": 5.61, "HSE06": 5.23, "DD-PBE0": 4.91, "HISS": 5.21, "HSE06, relaxed": 5.19}, "of_which_the_images'_correction_in_r²SCAN_eV": 0.05, "to_add_for_a_free_energy_eV": {"note": "Those two gases can't be in equilibrium together. In H₂, water sets a far lower potential for O, which wasn't calculated."}}], "level_(+1/−1)_from_the_conduction_edge_eV": {"r²SCAN": 1.3, "HSE06": 1.13, "DD-PBE0": 0.8, "HISS": 0.82, "HSE06, relaxed": 1.12}, "that_level_with_the_lower_forms_one_hop_away_eV": {"r²SCAN": 1.42, "HSE06": 1.27, "DD-PBE0": 0.93, "HISS": 0.9, "HSE06, relaxed": 1.23}, "stable_charge_at_the_conduction_edge,_before_any_hop": {"r²SCAN": "+1", "HSE06": "+1", "DD-PBE0": "+1", "HISS": "+1", "HSE06, relaxed": "+1"}, "those_methods_agree_on_it": true, "formation_energy_of_this_site's_vacancy_with_no_H,_before_any_settling_elsewhere,_by_charge_eV": {"+2": {"r²SCAN": 3.07, "HSE06": 3.1, "DD-PBE0": 3.8, "HISS": 4.07, "HSE06, relaxed": 3.15}, "0": {"r²SCAN": 3.7, "HSE06": 3.48, "DD-PBE0": 3.51, "HISS": 3.91, "HSE06, relaxed": 3.45}}, "energy_of_filling_it_from_H₂,_for_each_H,_with_electrons_at_the_conduction_edge_eV": {"from charge 0 to +1": {"r²SCAN": -0.69, "HSE06": -0.51, "DD-PBE0": -0.19, "HISS": -0.34, "HSE06, relaxed": -0.5}, "from charge +2 to +1": {"r²SCAN": -0.06, "HSE06": -0.13, "DD-PBE0": -0.48, "HISS": -0.5, "HSE06, relaxed": -0.2}}, "note_on_the_runs": "A run of rough relaxations has up to four, with the time of all and the steps of the longest.", "run_times": ["rough r²SCAN relaxations of a search, in our DFT code, 6 runs (180 atoms): 46 to 485 s each on 8 vCPUs (AMD EPYC, Intel Xeon).", "relaxations with a learned potential, and not DFT, 2 runs (180 atoms): 5 to 9 s each on one shared H100.", "rough r²SCAN relaxations of a search, in our DFT code, 34 runs (180 atoms): 154 to 3,841 s each on 4 vCPUs (AMD EPYC, Intel Xeon).", "r²SCAN relaxation and single point, in our DFT code, 4 runs (180 atoms): 275 to 433 s each on 8 vCPUs (AMD EPYC, Intel Xeon).", "single points in HSE06, DD-PBE0, HISS, with the search for lower states, in our DFT code, 2 runs (180 atoms): 41 to 51 s each on one H100.", "HSE06 relaxation and single point, in our DFT code, 2 runs (180 atoms): 24 to 28 s each on one H100.", "r²SCAN force constants by finite differences, in our DFT code, 3 runs (180 atoms): 223 to 562 s each on 8 vCPUs (AMD EPYC, Intel Xeon).", "the molecule O₂ in each method, in our DFT code (2 atoms): 82 s on one H200.", "the molecule H₂ in each method, in our DFT code (2 atoms): 61 s on one H200.", "single points in HSE06, DD-PBE0, HISS, with the search for lower states, in our DFT code (180 atoms): 37 s on one H200.", "HSE06 relaxation and single point, in our DFT code (180 atoms): 24 s on one H200.", "single points in r²SCAN, HSE06, DD-PBE0, HISS, with the search for lower states, in our DFT code (180 atoms): 130 s on one H200.", "single points in HSE06, with the search for lower states, in our DFT code (180 atoms): 37 s on one H200."]}